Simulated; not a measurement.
{"formula": "CuAl2CrTi2S8", "space_group": "Cm", "property": "orbital make-up of the electronic states", "method": {"name": "r²SCAN, with Löwdin's projections of the states", "program": "our DFT code", "known_error": "In our tests on 61 crystals, our DFT code and VASP agreed within 0.05 eV on a centre and 1 point on a share nine times in ten, but another choice of orbitals often changes a share by 10 to 60% of itself, and typically moves a centre by 0.1 eV, or by 0.3 for an early metal's d and 0.7 for a metal's p."}, "notes": ["Our DFT code projects the states on free atoms' orbitals, made orthogonal by Löwdin's method, and our own script averages over energy, so counts and shares are approximate.", "A shell's centre is the mean energy of the middle 80% of its filled states, over all its element's atoms, and its marks are the means around their 10% and 90% points. Its count includes its share of the bonds, so a formally empty shell has one too.", "Energies are from the Fermi level, and states are counted down to −12 eV, or −17 for Al 3p, Cr 3d, Ti 3d and S 3p. A shell may have gaps between its marks, so its centre is a mean and needn't be a level. Weight in a distant band can pull a mark far out, and the centre too.", "Densities of states are of both spins, and are converged to about 5%, except beside narrow peaks and in dips. Those at the Fermi level are averaged over about 0.1 eV, so beside a steep edge they take in its tail.", "The rest of the states lies in shells that aren't named, such as most elements' outer s, or in no orbital, as between the atoms. Most metals' empty p shells aren't projected on, so their neighbours' counts and shares take in part of that weight.", "The remaining notes are on the crystal's structure and ground state.", "r²SCAN can give a metal moments that are too large, or that the real one lacks, and can choose the wrong order."], "caution": "The crystal's structure or ground state is in some doubt; see the notes after the results.", "structure": {"cell": {"a": 12.232, "b": 6.979, "c": 7.165, "beta": 124.82}, "sites": [["Cu", "2a", 0, 0, 0], ["Al", "2a", 0.2568, 0, 0.7612], ["Al", "2a", 0.6233, 0, 0.8801], ["Cr", "2a", 0.6273, 0, 0.3699], ["Ti", "4b", 0.3657, 0.2808, 0.3686], ["S", "2a", 0.3811, 0, 0.6169], ["S", "2a", 0.3822, 0, 0.1485], ["S", "2a", 0.8608, 0, 0.1102], ["S", "2a", 0.8636, 0, 0.6192], ["S", "4b", 0.1174, 0.2619, 0.6189], ["S", "4b", 0.1265, 0.2668, 0.1263]], "relaxed_in": "r²SCAN", "starting_structure": "a calculated one from the Materials Project"}, "values": {"filled_shells": {"Cu 3d": {"electrons_per_atom": 9.7, "centre_eV": -2.71, "lower_mark_eV": -4.8, "upper_mark_eV": -1.5}, "Al 3p": {"electrons_per_atom": 1.6, "centre_eV": null, "lower_mark_eV": null, "upper_mark_eV": -3.6}, "Cr 3d": {"electrons_per_atom": 4.7, "centre_eV": -3.34, "lower_mark_eV": -6.4, "upper_mark_eV": -1.8}, "Ti 3d": {"electrons_per_atom": 2.7, "centre_eV": -3.04, "lower_mark_eV": -8.0, "upper_mark_eV": -0.4}, "S 3p": {"electrons_per_atom": 4.7, "centre_eV": -4.35, "lower_mark_eV": -6.5, "upper_mark_eV": -2.3}}, "states_at_the_fermi_level_per_eV_per_atom": 0.059, "mean_states_per_eV_per_atom_in_ranges_from_the_fermi_level": {"−1.5 to 0 eV": 0.19, "−0.3 to 0 eV": 0.15, "0 to 0.3 eV": 0.25, "0 to 1.5 eV": 0.51}, "shares_at_the_fermi_level_percent": {"Ti 3d": 69, "Cr 3d": 12, "S 3p": 10, "Cu 3d": 2, "Al 3p": 2, "the rest": 7}, "states_at_the_fermi_level_per_eV_per_atom_of_its_element": {"Cu 3d": 0.013, "Al 3p": 0.006, "Cr 3d": 0.098, "Ti 3d": 0.28, "S 3p": 0.01}}, "ground_state": {"method": "r²SCAN", "program": "our DFT code", "energy_above_hull_meV_per_atom": 28, "magnetic_order": "antiferromagnetic"}, "notes_on_the_results": {"notes": ["Part of Al 3p lies far down, among the s bands, which pull its lower mark down to −14.5 eV, and can pull its centre too, which comes out at −8.58 eV, so neither is given as a value.", "Within 1.5 eV of the Fermi level the density of states, per eV and atom and averaged over about 0.1 eV, is highest (0.69) at the lower end of that range. Unaveraged, it is under 0.002, as in a gap or a very light band, from about −1.07 to −0.83 eV.", "The remaining notes are on the crystal's structure and ground state.", "The ground state's bands, in r²SCAN, touch or overlap only slightly, and that functional can close a real gap."]}, "run_times": {"this_property": ["Our DFT code, r²SCAN single point with density of states (28 atoms, 100 k-points, 630-point k-mesh for the density of states, spin-polarised): 15 min on 16 vCPUs (AMD EPYC)."]}}